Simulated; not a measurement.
{"formula": "LaMoO4", "space_group": "Cmcm", "property": "altermagnetism and spin splitting", "method": {"name": "r²SCAN+U (U = 2.7 eV on Mo)", "program": "dft", "known_error": "Its classing of a given order agreed with a second analysis for all 137 antiferromagnets in our tests, so it is as sure as the calculated order and structure."}, "notes": ["The remaining notes are on the crystal's structure and ground state.", "The gap in r²SCAN+U may be too narrow, but a U on Mo or W can also open a gap in a crystal that is really a metal.", "r²SCAN+U can choose the wrong magnetic order, or give one to a crystal that really has none.", "A U can give moments to a compound with one d electron that really has none, as it does the metal SrVO₃, and VO₂, whose ions really pair."], "caution": "The crystal's structure or ground state is in some doubt; see the notes after the results.", "structure": {"cell": {"a": 3.953, "b": 10.797, "c": 8.573}, "sites": [["La", "4a", 0, 0, 0], ["Mo", "4c", 0, 0.2988, 0.25], ["O", "4c", 0, 0.134, 0.25], ["O", "4c", 0, 0.8479, 0.25], ["O", "8f", 0, 0.3808, 0.0564]], "relaxed_in": "r²SCAN+U (U = 2.7 eV on Mo)", "starting_structure": "a calculated one from the Alexandria database"}, "values": {"is_altermagnet": false, "largest_spin_moment_within_a_sphere_μB": 0.45}, "ground_state": {"method": "r²SCAN+U", "program": "dft", "energy_above_hull_meV_per_atom": 54, "magnetic_order": "antiferromagnetic"}, "notes_on_the_results": {"notes": ["In the calculated order, spins are opposed in all of the Mo–Mo pairs at 3.95 Å and in half at 4.84 Å. The real crystal's pattern can be another.", "It isn't an altermagnet, since a translation takes one spin's atoms to the other's, which makes the two spins' bands the same at every k-point. None of the orders that were searched is one.", "The remaining notes are on the crystal's structure and ground state.", "The crystal's relaxation began in space group P2_1/c with 24 atoms in the primitive cell, and ended within 0.03 Å of the higher symmetry of space group Cmcm.", "Another structure of this formula, one from Alexandria in space group C2/c, lies 44 meV per atom below the crystal."]}}